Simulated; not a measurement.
{"formula": "MgGaIO6", "space_group": "P-31c", "property": "orbital make-up of the electronic states", "method": {"name": "r²SCAN, with Löwdin's projections of the states", "program": "our DFT code", "known_error": "In our tests on 61 crystals, our DFT code and VASP agreed within 0.05 eV on a centre and 1 point on a share nine times in ten, but another choice of orbitals often changes a share by 10 to 60% of itself, and typically moves a centre by 0.1 eV, or by 0.3 for an early metal's d and 0.7 for a metal's p."}, "notes": ["Our DFT code projects the states on free atoms' orbitals, made orthogonal by Löwdin's method, and our own script averages over energy, so counts and shares are approximate.", "A shell's centre is the mean energy of the middle 80% of its filled states, over all its element's atoms, and its marks are the means around their 10% and 90% points. Its count includes its share of the bonds, so a formally empty shell has one too.", "What a shell has below the lowest energy that is counted, as in the 2s bands of N, O and F, is left out, so its count can be short.", "Energies are from the valence-band top, and states are counted down to −12 eV, or −17 for Ga 4s. A shell may have gaps between its marks, so its centre is a mean and needn't be a level. Weight in a distant band can pull a mark far out, and the centre too.", "The shares of the highest filled and the lowest empty state are means over any states that are degenerate with them. Those within 0.3 eV can differ, since a flatter band nearby can outweigh that state.", "These states are calculated without spin–orbit coupling, which would split I 5p.", "The remaining notes are on the crystal's structure and ground state.", "The gap in r²SCAN is typically 20 to 30% too narrow, by our tests."], "caution": "Some of these results are doubtful; see the notes after them.", "structure": {"cell": {"a": 5.01, "c": 9.053}, "sites": [["Mg", "2b", 0, 0, 0], ["Ga", "2c", "1/3", "2/3", 0.25], ["I", "2d", "2/3", "1/3", 0.25], ["O", "12i", 0.0144, 0.362, 0.6344]], "relaxed_in": "r²SCAN", "starting_structure": "a calculated one from the Alexandria database"}, "values": {"filled_shells": {"Ga 4s": {"electrons_per_atom": 0.5, "centre_eV": -5.81, "lower_mark_eV": -9.0, "upper_mark_eV": -4.9}, "Ga 4p": {"electrons_per_atom": 0.7, "centre_eV": -3.89, "lower_mark_eV": -6.6, "upper_mark_eV": -1.9}, "I 5p": {"electrons_per_atom": 1.4, "centre_eV": -6.04, "lower_mark_eV": -6.4, "upper_mark_eV": -4.6}, "O 2p": {"electrons_per_atom": 5.0, "centre_eV": -2.38, "lower_mark_eV": -6.0, "upper_mark_eV": -0.3}}, "shares_within_0.3_eV_of_the_valence_band_top_percent": {"O 2p": 98, "the rest": 2}, "shares_within_0.3_eV_of_the_conduction_band_bottom_percent": {"O 2p": 40, "Ga 4s": 7, "the rest": 53}, "shares_of_the_highest_filled_state_percent": {"O 2p": 98, "the rest": 1}, "shares_of_the_lowest_empty_state_percent": {"O 2p": 35, "Ga 4s": 8, "the rest": 57}}, "ground_state": {"method": "r²SCAN", "program": "our DFT code", "energy_above_hull_meV_per_atom": 0, "magnetic_order": "none"}, "notes_on_the_results": {"notes": ["The rest of the states lies in shells that aren't named, such as most elements' outer s, or in no orbital, as between the atoms. At the conduction-band bottom it is so large that the named shells are a poor description. Most metals' empty p shells aren't projected on, so their neighbours' counts and shares take in part of that weight."]}, "run_times": {"this_property": ["Our DFT code, r²SCAN single point with density of states (18 atoms, 108 k-points, 1,014-point k-mesh for the density of states): 18 s on 16 vCPUs (Intel Xeon)."]}}